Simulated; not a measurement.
{"material": "CdPSe₃ on WTe₂", "family": "stacked monolayers of unlike semiconductors", "design": {"first": "WTe2", "second": "CdPSe3"}, "what": "The band offsets of one monolayer on another. The barrier for an electron is the second sheet's conduction edge less the first's, and for a hole the first's valence edge less the second's. Where a sheet's two faces are of different elements, the one named last faces the other sheet. A polar sheet's free structure may be given either way up. No sheet's stability was tested. Structures are Cartesian, in Å.", "method": "Each free sheet is relaxed in r²SCAN+rVV10 within its structure type, after a rough relaxation in PBEsol. Its band edges against the vacuum are HSE06's, with r²SCAN's shift by spin–orbit coupling. A slightly strained common cell, relaxed in r²SCAN+rVV10, adds the dipole that joining makes. It stands for a twisted or incommensurate stack, on which the spacing and binding depend. The sheets' mixing of states and screening of each other are left out, as are excitons, and an alloy is one ordered cell. All is in VASP, without spin polarisation.", "check_against_measurements": {"summary": "No barrier for electrons was scored against a measurement in this family. Five between dichalcogenides of Mo, W or Pt were missed by 0.07 eV on average (Baranowski 2017, Li 2021, Catanzaro 2023, Zhao 2024, Zhang 2025). The one that was found for another sheet, from MoS₂ into BN, is converted from two measurements for holes that disagree (Xing 2020, Huberich 2026), and the calculation is 1.3 eV under their mean. The barrier for holes failed its check, mostly through doubtful measurements that it missed by up to 2.8 eV, as from WSe₂ into SnS₂ (Zribi 2019). It was 0.4 to 0.5 eV too small into BN from three dichalcogenides (Ulstrup 2019, Sushko 2020, Magorrian 2022), and 0.4 too large from MoSe₂ into PbI₂ (Xiao 2020). From WS₂ into GaS it is 0.97 eV, against 0.58 for stoichiometric GaS and 0.92 for a sulphur-poor film (Lu 2021). The least change below is a guess from those misses. No binding energy was checked.", "properties": {"barrier for electrons": {"bar": "unchecked", "least_change_taken_as_resolved": "0.6 eV"}}, "failed": {"barrier for holes": "an error in a change of 1.12 eV, against a bar of 0.35 and 1.07 for predicting no change, mostly through three doubtful measurements among nine"}}, "warnings": ["This is the prismatic form of WTe₂. The monolayer that is grown has the distorted 1T′ structure instead, with a far smaller gap (Tang et al., arXiv:1703.03151)."], "caution": "Some of these results are doubtful; see the notes after them.", "first": {"name": "WTe2", "formula": "WTe2", "structure_type": "trigonal prisms, like MoS₂", "edges_against_the_facing_vacuum_eV": {"r2SCAN": {"valence": -4.834, "conduction": -3.668}, "HSE06": {"valence": -4.999, "conduction": -3.532}, "HSE06_with_spin_orbit_shift": {"valence": -4.718, "conduction": -3.578}}, "edges_in_this_cell's_zone": ["K", "K"], "gap_eV": 1.139, "least_direct_gap_eV": 1.139, "vacuum_rise_from_far_to_facing_side_eV": -0.0, "before_relaxing": {"symbols": ["Te", "W", "Te"], "cell": [[3.6025, 0.0, 0.0], [-1.80125, 3.119857, 0.0], [0.0, 0.0, 17.598054]], "positions": [[-0.0, 2.079904, 7.0], [0.0, 0.0, 8.799027], [-0.0, 2.079904, 10.598054]]}, "relaxed": {"symbols": ["Te", "W", "Te"], "cell": [[3.541878, 0.0, 0.0], [-1.770939, 3.067357, 0.0], [0.0, 0.0, 17.598324]], "positions": [[-0.0, 2.044904, 7.0], [-0.0, 0.0, 8.799162], [-0.0, 2.044904, 10.598324]]}}, "second": {"name": "CdPSe3", "formula": "CdPSe3", "structure_type": "a honeycomb of cations around pairs of P, like FePS₃", "edges_against_the_facing_vacuum_eV": {"r2SCAN": {"valence": -5.884, "conduction": -4.01}, "HSE06": {"valence": -6.225, "conduction": -3.851}, "HSE06_with_spin_orbit_shift": {"valence": -6.217, "conduction": -3.848}}, "edges_in_this_cell's_zone": ["K", "Γ"], "gap_eV": 2.368, "least_direct_gap_eV": 2.608, "vacuum_rise_from_far_to_facing_side_eV": 0.0, "before_relaxing": {"symbols": ["Cd", "Cd", "Se", "Se", "Se", "Se", "Se", "Se", "P", "P"], "cell": [[6.65399, 0.0, 0.0], [-3.326995, 5.762524, 0.0], [0.0, 0.0, 17.541777]], "positions": [[0.0, 0.0, 8.876897], [3.326995, 1.920841, 8.66488], [-1.003358, 1.968342, 7.0], [1.120682, 2.036079, 10.541777], [-1.120682, 5.647286, 7.0], [-2.124039, 3.773946, 10.541777], [1.003358, 5.715023, 10.541777], [2.124039, 3.90942, 7.0], [0.0, 3.841683, 7.637101], [0.0, 3.841683, 9.904676]]}, "relaxed": {"symbols": ["Cd", "Cd", "Se", "Se", "Se", "Se", "Se", "Se", "P", "P"], "cell": [[6.523914, 1e-06, 0.0], [-3.261958, 5.649875, 0.0], [0.0, 0.0, 17.546954]], "positions": [[0.0, 0.0, 8.832811], [3.261957, 1.883292, 8.714143], [-1.013118, 1.935481, 7.0], [1.079222, 1.973647, 10.546954], [-1.079223, 5.559521, 7.0], [-2.09234, 3.728418, 10.546954], [1.013117, 5.597686, 10.546954], [2.09234, 3.804749, 7.0], [-0.0, 3.766584, 7.644017], [-0.0, 3.766584, 9.902937]]}}, "alignment": "type II, with electrons in CdPSe₃ and holes in WTe₂, 0.87 eV apart", "barriers_from_first_into_second_eV": {"electron": -0.266, "hole": 1.495}, "stack": {"principal_strains": [[0.0109, 0.0109], [-0.0106, -0.0106]], "spacing_A": 3.75, "rigid_binding_meV_per_A2": 14.89, "rise_of_second_sheet_by_the_dipole_eV": 0.005, "before_relaxing": {"symbols": ["Te", "W", "Te", "Te", "W", "Te", "Te", "W", "Te", "Te", "W", "Te", "Te", "W", "Te", "Te", "W", "Te", "Te", "W", "Te", "Te", "W", "Te", "Te", "W", "Te", "Te", "W", "Te", "Te", "W", "Te", "Te", "W", "Te", "Te", "W", "Te", "Cd", "Cd", "Se", "Se", "Se", "Se", "Se", "Se", "P", "P", "Cd", "Cd", "Se", "Se", "Se", "Se", "Se", "Se", "P", "P", "Cd", "Cd", "Se", "Se", "Se", "Se", "Se", "Se", "P", "P", "Cd", "Cd", "Se", "Se", "Se", "Se", "Se", "Se", "P", "P"], "cell": [[12.909871, 0.0, 0.0], [6.454934, 11.180276, 0.0], [0.0, 0.0, 24.574278]], "positions": [[11.420269, 8.886887, 7.0], [9.930669, 10.320255, 8.799162], [11.420269, 8.886887, 10.598324], [14.896004, 8.026866, 7.0], [13.406404, 9.460234, 8.799162], [14.896004, 8.026866, 10.598324], [5.461867, 7.166844, 7.0], [16.882139, 8.600213, 8.799162], [5.461867, 7.166844, 10.598324], [8.937602, 6.306823, 7.0], [7.448002, 7.740191, 8.799162], [8.937602, 6.306823, 10.598324], [12.413337, 5.446802, 7.0], [10.923737, 6.88017, 8.799162], [12.413337, 5.446802, 10.598324], [2.9792, 4.586781, 7.0], [14.399471, 6.020149, 8.799162], [2.9792, 4.586781, 10.598324], [6.454935, 3.726759, 7.0], [4.965335, 5.160128, 8.799162], [6.454935, 3.726759, 10.598324], [9.93067, 2.866738, 7.0], [8.441069, 4.300106, 8.799162], [9.93067, 2.866738, 10.598324], [13.406404, 2.006717, 7.0], [11.916804, 3.440085, 8.799162], [13.406404, 2.006717, 10.598324], [3.972268, 1.146695, 7.0], [2.482667, 2.580064, 8.799162], [3.972268, 1.146695, 10.598324], [7.448002, 0.286674, 7.0], [5.958402, 1.720043, 8.799162], [7.448002, 0.286674, 10.598324], [17.378671, 10.606929, 7.0], [9.434137, 0.860021, 8.799162], [17.378671, 10.606929, 10.598324], [7.944535, 9.746908, 7.0], [0.0, 0.0, 8.799162], [7.944535, 9.746908, 10.598324], [3.537467, 5.760138, 15.741467], [3.537467, 2.033379, 15.860135], [5.697123, 5.670739, 17.574278], [4.694718, 3.858997, 14.027324], [8.835153, 3.93452, 17.574278], [7.767341, 5.7085, 14.027324], [7.832747, 2.122779, 14.027324], [5.762529, 2.085017, 17.574278], [6.764935, 3.896758, 16.930261], [6.764935, 3.896758, 14.671341], [9.992403, 5.760138, 15.741467], [9.992403, 2.033379, 15.860135], [12.152059, 5.670739, 17.574278], [11.149654, 3.858997, 14.027324], [15.290089, 3.93452, 17.574278], [14.222277, 5.7085, 14.027324], [14.287682, 2.122779, 14.027324], [12.217465, 2.085017, 17.574278], [13.219871, 3.896758, 16.930261], [13.219871, 3.896758, 14.671341], [0.31, 0.17, 15.741467], [6.764934, 7.623517, 15.860135], [8.924591, 11.260877, 17.574278], [7.922185, 9.449135, 14.027324], [12.06262, 9.524658, 17.574278], [10.994808, 11.298638, 14.027324], [11.060214, 7.712917, 14.027324], [8.989996, 7.675155, 17.574278], [9.992402, 9.486896, 16.930261], [9.992402, 9.486896, 14.671341], [6.764936, 0.17, 15.741467], [13.21987, 7.623517, 15.860135], [15.379526, 11.260877, 17.574278], [14.377121, 9.449135, 14.027324], [18.517556, 9.524658, 17.574278], [17.449744, 11.298638, 14.027324], [17.51515, 7.712917, 14.027324], [15.444932, 7.675155, 17.574278], [16.447338, 9.486896, 16.930261], [16.447338, 9.486896, 14.671341]]}, "relaxed": {"symbols": ["Te", "W", "Te", "Te", "W", "Te", "Te", "W", "Te", "Te", "W", "Te", "Te", "W", "Te", "Te", "W", "Te", "Te", "W", "Te", "Te", "W", "Te", "Te", "W", "Te", "Te", "W", "Te", "Te", "W", "Te", "Te", "W", "Te", "Te", "W", "Te", "Cd", "Cd", "Se", "Se", "Se", "Se", "Se", "Se", "P", "P", "Cd", "Cd", "Se", "Se", "Se", "Se", "Se", "Se", "P", "P", "Cd", "Cd", "Se", "Se", "Se", "Se", "Se", "Se", "P", "P", "Cd", "Cd", "Se", "Se", "Se", "Se", "Se", "Se", "P", "P"], "cell": [[12.909871, 0.0, 0.0], [6.454934, 11.180276, 0.0], [0.0, 0.0, 24.897684]], "positions": [[11.421969, 8.887852, 7.002675], [9.933218, 10.322876, 8.784637], [11.422465, 8.892395, 10.571829], [14.895784, 8.025179, 7.003194], [13.408556, 9.459735, 8.788589], [14.898304, 8.021242, 10.575378], [5.462281, 7.16501, 7.002524], [16.88176, 8.594916, 8.785357], [5.466495, 7.162823, 10.569079], [8.938878, 6.305964, 7.002804], [7.450568, 7.738472, 8.784169], [8.942214, 6.310449, 10.573335], [12.412842, 5.447295, 7.003367], [10.925732, 6.882225, 8.787601], [12.411617, 5.448092, 10.576742], [2.979247, 4.586967, 7.00338], [14.398766, 6.018724, 8.788949], [2.978296, 4.585576, 10.577105], [6.45559, 3.726395, 7.003153], [4.965843, 5.157098, 8.788156], [6.456732, 3.727508, 10.576299], [9.929671, 2.866853, 7.004051], [8.440967, 4.300711, 8.789481], [9.929411, 2.865366, 10.574811], [13.405763, 2.008489, 7.001166], [11.91377, 3.442264, 8.787084], [13.399332, 2.005874, 10.566463], [3.973091, 1.148247, 7.00321], [2.480968, 2.582373, 8.786578], [3.969392, 1.151719, 10.570749], [7.447627, 0.286705, 7.003748], [5.95964, 1.721358, 8.789409], [7.447888, 0.28579, 10.576934], [17.376621, 10.605933, 7.000867], [9.432109, 0.859184, 8.787427], [17.378494, 10.600107, 10.563774], [7.94569, 9.746436, 7.0], [-0.001781, 0.000236, 8.780841], [7.944042, 9.750252, 10.559719], [3.537142, 5.758549, 16.052512], [3.536217, 2.035121, 16.167996], [5.690663, 5.683735, 17.894026], [4.677915, 3.860958, 14.314825], [8.849883, 3.934066, 17.89391], [7.773647, 5.718075, 14.315762], [7.837812, 2.110234, 14.316178], [5.753501, 2.072241, 17.89493], [6.76405, 3.895637, 17.243281], [6.763101, 3.896582, 14.974852], [9.992625, 5.760375, 16.052718], [9.990749, 2.033702, 16.167835], [12.145352, 5.683426, 17.894781], [11.138131, 3.857365, 14.312806], [2.395115, 3.93519, 17.896989], [14.233556, 5.723975, 14.316798], [1.394431, 2.110851, 14.330085], [12.209368, 2.074254, 17.895328], [13.220398, 3.897053, 17.244362], [13.221663, 3.899653, 14.974613], [0.309791, 0.17, 16.056578], [6.764547, 7.623382, 16.168967], [2.464507, 0.093037, 17.895048], [7.905742, 9.446133, 14.335188], [12.078417, 9.523612, 17.8961], [4.549831, 0.124379, 14.318754], [11.06476, 7.691661, 14.324158], [8.981455, 7.662221, 17.897617], [9.993046, 9.484983, 17.246491], [9.994201, 9.483386, 14.979188], [6.766086, 0.169557, 16.052903], [13.218878, 7.623702, 16.168066], [8.916906, 0.094445, 17.897684], [14.359607, 9.455479, 14.320969], [5.620965, 9.523023, 17.895756], [11.003971, 0.13888, 14.334463], [4.608368, 7.705824, 14.316349], [15.436369, 7.662771, 17.894732], [16.445479, 9.488295, 17.245813], [16.4449, 9.489446, 14.977928]]}}, "notes_on_the_results": {"warnings": ["One barrier is too near zero for this method to settle the type of alignment."]}, "run_times": ["r²SCAN+rVV10 relaxation of a free sheet in VASP, on 9×9 k-points (3 atoms): 290 s on 16 vCPUs (Intel Xeon).", "r²SCAN and HSE06 bands of a free sheet in VASP, on 18×18 k-points (3 atoms): 364 s on 16 vCPUs (AMD EPYC).", "r²SCAN bands of a free sheet with spin–orbit coupling in VASP, on 36×36 k-points (3 atoms): 452 s on 16 vCPUs (AMD EPYC).", "r²SCAN+rVV10 relaxation of a free sheet in VASP, on 5×5 k-points (10 atoms): 875 s on 16 vCPUs (AMD EPYC).", "r²SCAN and HSE06 bands of a free sheet in VASP, on 6×6 k-points (10 atoms): 151 s on 60 vCPUs (AMD EPYC).", "r²SCAN bands of a free sheet with spin–orbit coupling in VASP, on 6×6 k-points (10 atoms): 87 s on 60 vCPUs (AMD EPYC).", "r²SCAN+rVV10 search for the stack's spacing in VASP, on 2×2 k-points (79 atoms): 1,688 s on 60 vCPUs (Intel Xeon).", "r²SCAN+rVV10 relaxation of the stack in VASP, on 2×2 k-points (79 atoms): 2,200 s on 60 vCPUs (AMD EPYC).", "r²SCAN+rVV10 energy and dipole of the stack in VASP, on 2×2 k-points (79 atoms): 579 s on 60 vCPUs (Intel Xeon).", "r²SCAN+rVV10 energy and dipole of the stack's lower sheet in VASP, on 2×2 k-points (39 atoms): 574 s on 60 vCPUs (AMD EPYC).", "r²SCAN+rVV10 energy and dipole of the stack's upper sheet in VASP, on 2×2 k-points (40 atoms): 291 s on 60 vCPUs (AMD EPYC)."]}